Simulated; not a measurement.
{"formula": "Zn4BeS5", "space_group": "I-4m2", "property": "point defect", "of": {"defect": "interstitial S"}, "method": {"name": "r²SCAN supercell at one k-point, searched from several starting structures in PBEsol, corrected for its size, and set against HSE06's band edges", "program": "VASP 6.6.1, with our DFT code for the band edges and the permittivity, and pydefect 0.10.1 for the correction", "known_error": "This sort of defect wasn't checked systematically, but donors' levels deeper than 0.1 eV were 0.4 eV from measured ones on average, and anion vacancies' 0.6 eV; formation energies were 0.5 eV off for Schottky and Frenkel pairs, nearly all in halides, and a like calculation of neutral oxygen vacancies was 0.8 eV off."}, "notes": ["Charges from +2 to −2 were calculated, in a supercell of 90 atoms whose images lie 11.2 Å apart. There, at one mean-value k-point, away from Γ, VASP relaxed 18 defect structures with PBEsol, and then, with r²SCAN, the best at each charge that the defect held. A relaxation stops, often at its first step in the second functional, once it is predicted to gain under 4 meV more in the first or 8 meV in the second, and that gain is counted. One that runs out of steps may have up to 50 meV left. The size correction (after Kumagai and Oba) uses a static permittivity of 8.2 to 8.5 by axis.", "The remaining notes are on the crystal's structure and ground state.", "The gap in r²SCAN is typically 20 to 30% too narrow, by our tests."], "caution": "Some of these results are doubtful; see the notes after them.", "structure": {"cell": {"a": 3.726, "c": 26.625}, "sites": [["Zn", "4e", 0, 0, 0.1981], ["Zn", "4e", 0, 0, 0.4057], ["Be", "2a", 0, 0, 0], ["S", "2c", 0, 0.5, 0.25], ["S", "4f", 0, 0.5, 0.042], ["S", "4f", 0, 0.5, 0.6462]], "relaxed_in": "r²SCAN", "starting_structure": "a calculated one, made by putting other elements into a structure from the Materials Project or the Crystallography Open Database and relaxing it with the learned potential PET-OMat"}, "values": {"host_band_gap_eV": 3.75, "stable_charges": [2, 1, 0, -1, -2], "transition_levels": [{"charges": "+2/+1", "above_valence_band_eV": 0.42, "below_conduction_band_eV": 3.33}, {"charges": "+1/0", "above_valence_band_eV": 1.12, "below_conduction_band_eV": 2.64}, {"charges": "0/-1", "above_valence_band_eV": 3.12, "below_conduction_band_eV": 0.63}, {"charges": "-1/-2", "above_valence_band_eV": 3.26, "below_conduction_band_eV": 0.5}], "formation_energy_with_fermi_level_at_valence_band_top_eV": {"+2": 1.1, "+1": 1.53, "0": 2.64, "-1": 5.76, "-2": 9.02}, "formation_energy_with_fermi_level_in_mid_gap_eV": 2.64, "growth_for_these_energies": {"favours_the_defect": "most", "chemical_potentials_from_elements_at_0_K_eV": {"S": 0.0}, "in_equilibrium_with": ["the phases into which the crystal would decompose, in its place", "elemental S"]}, "opposite_growth": {"chemical_potentials_from_elements_at_0_K_eV": {"S": -1.96}, "in_equilibrium_with": ["the phases into which the crystal would decompose, in its place", "elemental Zn", "solid ZnS from the Materials Project"], "adds_to_formation_energy_eV": 1.96}, "unpaired_electrons": {"+2": 0, "+1": 1, "0": 0, "-1": 1, "-2": 0}, "capture_of_a_carrier": {"charge_before": 1, "captures": "electron", "zero_phonon_line_eV": 2.64, "relaxation_energy_eV": 0.5, "mean_phonon_energy_meV": null, "huang_rhys_factor": null, "classical_barrier_to_nonradiative_capture_eV": null, "emission_peak_if_radiative_eV": 2.13, "emission_width_at_300_K_eV": 0.43}}, "ground_state": {"method": "r²SCAN", "program": "our DFT code", "energy_above_hull_meV_per_atom": 22, "magnetic_order": "none"}, "notes_on_the_results": {"notes": ["Aligned by the mean electrostatic potential, HSE06's valence-band top lies 0.47 eV below r²SCAN's, and its conduction-band bottom 0.18 eV above r²SCAN's, whose gap is 3.11 eV with the supercell's settings. Unless it is said below, a deep level stays put while those edges move, so its depth changes by that edge's shift.", "At a charge of −2, it has 1 Be at 2.01 Å and 4 Zn at 2.44 to 2.48 Å. At a charge of −1, with one unpaired electron and 70% of the atoms' spin on two S, it has 1 Be at 1.96 Å and 2 Zn at 2.35 to 2.56 Å, and one S atom has moved 1.0 Å away from it. At a charge of 0, it has 1 Be at 1.91 Å and 1 S at 2.30 Å. At a charge of +1, with one unpaired electron and 81% of the atoms' spin on three S, it has 1 Be at 1.98 Å and 2 S at 2.23 Å, and one Be atom has moved 0.8 Å away from it. At a charge of +2, it has 1 Be at 2.02 Å and 2 S at 2.09 Å, and one Be atom has moved 1.0 Å away from it.", "These energies put the crystal 22 meV per atom above its competing phases of other formulas, which is within the functional's error, so it is taken as level with them, which narrows the chemical potentials' range or fixes them.", "At a charge of +1 the defect can capture an electron from the conduction-band bottom, which frees 2.64 eV. The atoms then rearrange, by 20.2 amu^½ Å in mass-weighted distance, and give 0.50 eV to phonons, so the emission peaks at 2.13 eV. Of that relaxation, 0.11 eV is the correction for the cell's size, mostly for the ions' polarisation beyond it. The motion and its forces are only those within the cell. An atom moves by 1.5 Å or more, so that distance is too long if a like site lies nearer. By the forces that set off that motion, the phonons' mean energy is 49 meV, and so the Huang–Rhys factor is 10. That makes the band 0.37 eV wide at half its height in the cold, and 0.43 eV at 300 K. The two states' parabolas cross 2.3 eV up, which is the classical barrier to capture without light. Any error in HSE06's gap passes into these energies. One pair of parabolas doesn't describe so long a move, so the phonons' energy, the Huang–Rhys factor and the barrier can't be trusted. In our tests in GaN, this method's emission peaks were 0.15 to 0.9 eV too low.", "Not every starting structure settled in the search for a distortion that traps a hole at a charge of −2, so a lower state at a charge of −1 may have been missed.", "These further numbers aren't settled. At a charge of −1 the search for a trapped hole found one that is bound by 3.28 eV, but without the hole that structure relaxes in PBEsol to 0.22 eV below the counted one at −2.", "The level (+2/+1) lies inside r²SCAN's own valence band, and would leave the gap if it moved with that edge to HSE06's. The charge −1 is stable by only 0.07 eV, which is within this method's error, so it may not be stable at all. Each charge's spin was chosen at a k-point that splits degenerate levels, and in PBEsol unless another came close there, so a higher one may be the true one. Only its likeliest places were calculated, so a lower one may have been missed. Only the nearest neighbours are listed, so longer bonds may be left out. HSE06 often makes so wide a gap too narrow, by a few tenths of an eV or, in the widest, by over 2 eV, so levels may lie further from one edge or both than is given, and one just inside the true gap may be missed. The edges' error also passes into the formation energies of charged states, and of those with a shallow or localised carrier."]}, "run_times": {"this_property": ["Our DFT code, r²SCAN single point (10 atoms, 49 k-points): 4 s on 4 vCPUs (Intel Xeon 6975P-C).", "Our DFT code, HSE06 single point with band energies (10 atoms, 25 k-points, bands at 3 k-points): 27 s on 16 vCPUs (AMD EPYC).", "Our DFT code, r²SCAN single point with band energies (10 atoms, 144 k-points, bands at 4 k-points): 11 s on 4 vCPUs (AMD EPYC).", "Our DFT code, r²SCAN DFPT Γ-point phonons, permittivity and Born charges with their ground state (10 atoms, 49 k-points, further k-points of its own for the field's response): 24 s on 16 vCPUs (AMD EPYC).", "pydefect, finite-size charge corrections, 27 runs: 2 to 6 s each on 4 vCPUs, summing to 81 s.", "Its runs, timed or not, include those on the perfect crystal, and any on an element, but not those behind its hull of competing phases."]}}